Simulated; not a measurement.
{"molecule": "Mo(NtBu)(NMe2)", "what": "The cross section and rate for the ionisation of (tert-butylimido)(dimethylamido)molybdenum by electrons, with its polarisability, in the gas", "formula": "C6H15MoN2", "ligands": {"NtBu": "tert-butylimido", "NMe2": "dimethylamido"}, "about": "Each species is calculated as one molecule in vacuum, in its lowest form found. Molecules are chosen to fill series, and some have never been made.", "series": ["The ions of M(NtBu)(NMe2), in the gas", "The ions of Mo(NtBu)X, in the gas", "The ions of Mo(NtBu)ₙ(NMe2), in the gas", "The ions of Mo(NtBu)(NMe2)ₙ, in the gas"], "method": {"structure": "The lowest form found of the neutral, a quartet, from starts that the learned potential OrbMol-v2 proposed. It was relaxed in ωB97X-D3(BJ), in PySCF.", "cross_section": "The binary-encounter-Bethe (BEB) model of Kim and Rudd (Phys. Rev. A 50, 3954), a formula with no fitted constant, on the binding and kinetic energies of Hartree–Fock orbitals from PySCF 2.15.1. Those are in def2-TZVP. The level with the largest share (99%) of the orbital that ωB97X-D3(BJ)'s ion lacks is moved to ωB97M-V's vertical ionisation energy, as is any that lies above that, and the others keep Hartree–Fock's energies, which are often too deep. The rates depend strongly on those levels, so they're rougher than the peak. It's the total over all the ions that a collision gives, but leaves out excitation followed by autoionisation. Orbitals of like energies are listed together. Atoms beyond Ne have that basis uncontracted, and SBKJC core potentials, after Huo and Kim (Chem. Phys. Lett. 319, 576). Ionisation from those cores is left out.", "on_G₀W₀'s_levels": "The same sum, on ωB97X-D3(BJ)'s orbitals in that basis, with their binding energies from PySCF's G₀W₀ (density-fitted, by analytic continuation), and with no level moved. Each estimates a band of the photoelectron spectrum, without spin–orbit coupling, though beyond about 20 eV a real band often breaks up into satellites. Levels that DFT puts deeper than 40 eV only keep DFT's energies, and are marked so. A level's make-up is Löwdin's, in the free atoms' orbitals. Each spin has levels of its own, which only roughly stand for the ion's multiplets.", "dipole_and_polarisability": "ωB97M-V without its VV10 term, in PySCF, with all electrons in x2c-TZVPPall and diffuse functions. The polarisability is the electronic part alone, from the dipole in small static fields."}, "checks_against_measurements": ["On 1 measured peak cross section of a transition metal's compound, BEB on Hartree–Fock's levels is off by 0.30 Å² (2.0%), but that is too few to judge. BEB on G₀W₀'s levels is off by 9.7%.", "The rates, and the cross sections away from the peak, aren't checked.", "On 23 measured first photoelectron bands of transition metals' compounds (mostly closed shells), G₀W₀ is off by a mean of 0.25 eV (2.6%) and at most 0.7 eV, which passes the limit of 5% that was set beforehand. Their deeper levels aren't checked.", "On 16 measured polarisabilities (of hydrides, halides, three metallocenes and OsO4), ωB97M-V is off by a mean of 0.31 Å³ (3.6%), which passes the limit of 6% that was set beforehand, as do its trends. It had no case like this one, so this counts as unchecked."], "doubts": ["Some of these results are doubtful; see the notes after them."], "vertical_ionisation_energy_eV": {"ωB97M-V": 6.96, "PBE0-D3(BJ)": 6.89, "r²SCAN-D4": 6.77, "B2GP-PLYP-D3(BJ)": 7.0}, "Hartree–Fock_orbitals_[binding_eV,kinetic_eV,electrons]": [[7.7, 40.4, 1], [8.2, 29.1, 1, "moved to the ionisation energy"], [9.0, 43.2, 1], [9.4, 40.8, 1], [10.8, 41.4, 1], [10.9, 51.0, 2], [11.0, 45.6, 1], [11.3, 43.6, 1], [12.4, 43.6, 2], [12.9, 34.1, 2], [13.3, 34.1, 2], [13.6, 38.9, 2], [13.9, 28.5, 2], [14.0, 33.7, 2], [14.6, 27.0, 4], [14.9, 27.5, 2], [16.1, 33.9, 2], [16.4, 27.2, 4], [16.6, 26.3, 2], [16.6, 30.7, 2], [17.2, 30.9, 2], [19.7, 41.8, 2], [22.3, 39.9, 2], [25.3, 34.8, 4], [25.6, 45.0, 1], [25.8, 37.9, 2], [27.1, 47.1, 1], [30.8, 39.9, 1], [31.8, 46.8, 3], [46.6, 51.3, 2], [48.9, 48.7, 1], [53.0, 49.4, 3], [79.3, 33.1, 1], [83.6, 32.5, 1], [305.7, 435.9, 12], [422.6, 601.9, 4]], "BEB_cross_section_Å²": {"8 eV": 0.208, "10 eV": 0.868, "12 eV": 1.84, "15 eV": 4.08, "20 eV": 9.43, "30 eV": 17.3, "50 eV": 23.8, "70 eV": 25.3, "100 eV": 24.7, "200 eV": 19.7, "500 eV": 11.6, "1000 eV": 7.02}, "its_peak": {"eV": 74, "Å²": 25.3}, "BEB_rate_coefficient_for_Maxwellian_electrons_m³_per_s": {"kT = 2 eV": {"value": 1.1e-15, "with_the_methods'_highest_and_lowest_ionisation_energies": [1.1e-15, 1.2e-15]}, "kT = 3 eV": {"value": 6.7e-15, "with_the_methods'_highest_and_lowest_ionisation_energies": [6.7e-15, 7e-15]}, "kT = 5 eV": {"value": 3.7e-14, "with_the_methods'_highest_and_lowest_ionisation_energies": [3.7e-14, 3.8e-14]}, "kT = 10 eV": {"value": 1.8e-13, "with_the_methods'_highest_and_lowest_ionisation_energies": [1.8e-13, 1.8e-13]}}, "on_G₀W₀'s_levels": {"G₀W₀_levels_[binding_eV,kinetic_eV,electrons,make-up]": [[7.2, 46.1, 1, "49% N 2p, 35% Mo 4d"], [7.3, 29.6, 1, "48% Mo 5s, 39% Mo 4d"], [7.8, 50.1, 1, "75% Mo 4d"], [8.2, 42.1, 1, "73% N 2p"], [8.8, 46.6, 1, "62% Mo 4d, 27% N 2p"], [9.0, 45.8, 1, "63% N 2p"], [9.2, 46.8, 1, "44% N 2p, 35% Mo 4d"], [9.5, 42.7, 1, "47% N 2p, 29% Mo 4d"], [9.9, 42.4, 1, "38% Mo 4d, 37% N 2p"], [11.1, 45.9, 1, "37% N 2p, 30% C 2p"], [11.3, 44.2, 1, "36% C 2p, 30% N 2p"], [12.0, 34.8, 4, "58% C 2p, 27% H 1s"], [12.4, 39.9, 2, "40% C 2p, 24% N 2p"], [12.9, 29.1, 2, "57% C 2p, 41% H 1s"], [13.2, 33.9, 2, "51% C 2p, 33% H 1s"], [13.8, 27.7, 6, "58% C 2p, 35% H 1s"], [14.9, 34.1, 2, "50% C 2p, 22% H 1s"], [15.0, 27.8, 4, "65% C 2p, 24% H 1s"], [15.3, 33.2, 2, "48% C 2p, 22% N 2p"], [15.4, 26.5, 2, "52% C 2p, 25% H 1s"], [15.8, 30.7, 2, "48% C 2p, 22% H 1s"], [17.4, 42.1, 2, "30% C 2p, 22% H 1s"], [19.9, 41.0, 2, "31% H 1s, 22% C 2s"], [22.1, 35.6, 4, "47% C 2s, 32% H 1s"], [22.6, 44.1, 3, "34% C 2s, 22% H 1s"], [22.8, 40.8, 1, "40% C 2s, 26% H 1s"], [26.3, 42.5, 2, "48% C 2s, 22% N 2s"], [27.2, 47.8, 2, "42% N 2s, 27% C 2s"], [43.3, 50.8, 2, "99% Mo 4p", "DFT's"], [44.8, 48.9, 1, "93% Mo 4p", "DFT's"], [45.9, 49.8, 3, "98% Mo 4p", "DFT's"], [71.0, 33.1, 1, "96% Mo 4s", "DFT's"], [72.8, 33.0, 1, "96% Mo 4s", "DFT's"], [279.7, 435.5, 12, "99% C 1s", "DFT's"], [391.5, 601.4, 4, "100% N 1s", "DFT's"]], "BEB_cross_section_Å²": {"8 eV": 0.213, "10 eV": 1.31, "12 eV": 2.83, "15 eV": 6.09, "20 eV": 12.6, "30 eV": 21.5, "50 eV": 28.4, "70 eV": 29.6, "100 eV": 28.6, "200 eV": 22.5, "500 eV": 13.1, "1000 eV": 7.91}, "its_peak": {"eV": 70, "Å²": 29.6}, "BEB_rate_coefficient_for_Maxwellian_electrons_m³_per_s": {"kT = 2 eV": 1.6e-15, "kT = 3 eV": 9.6e-15, "kT = 5 eV": 5e-14, "kT = 10 eV": 2.3e-13}, "agreement": "Its first level, at 7.18 eV, is 3% above ωB97M-V's vertical ionisation energy. Its peak is 17% above that on Hartree–Fock's levels, and its rate at kT = 3 eV is 43% above theirs."}, "in_ωB97M-V": {"dipole_moment_D": 1.51, "mean_polarisability_Å³": 22.5}, "atoms_in_ωB97X-D3(BJ)_Å": "Mo 0.000 0.000 0.000; C 0.391 0.050 -3.955; C -0.794 -0.095 -2.991; C -1.612 1.203 -2.951; C -1.683 -1.273 -3.411; N -0.272 -0.373 -1.666; H 1.037 0.886 -3.644; H 0.039 0.243 -4.982; H 0.996 -0.869 -3.958; H -2.026 1.442 -3.944; H -0.978 2.045 -2.629; H -2.449 1.107 -2.241; H -2.522 -1.390 -2.708; H -1.102 -2.208 -3.411; H -2.091 -1.113 -4.423; C 0.175 1.134 2.637; N -0.371 1.416 1.320; C -1.074 2.675 1.241; H 0.908 1.899 2.957; H 0.704 0.159 2.639; H -0.615 1.072 3.410; H -1.931 2.708 1.943; H -0.411 3.528 1.485; H -1.464 2.828 0.223", "notes_on_the_results": {"doubts": ["In the reference determinant of B2GP-PLYP-D3(BJ), Mo(NtBu)(NMe2)⁺ at the neutral's structure is a mixture of spins (⟨S²⟩ is 2.17, against 2.00 for a pure triplet), which makes B2GP-PLYP-D3(BJ) less sure.", "In PBE0-D3(BJ) and r²SCAN-D4, Mo(NtBu)(NMe2)⁺ at the neutral's structure slid away from the electronic state that it started in."]}, "run_times": ["ωB97X-D3(BJ) relaxations of a neutral species, with its vibrations, and its single points in four functionals and with spin–orbit coupling, and its ions at that structure, its Hartree–Fock orbitals and its dipole in small fields, in PySCF (24 atoms): 3,361 s on 16 vCPUs (AMD EPYC).", "ωB97X-D3(BJ) single points of a neutral and its cation, with the neutral's Hartree–Fock orbitals and G0W0 levels, in PySCF (24 atoms): 329 s on 16 vCPUs (AMD EPYC)."]}